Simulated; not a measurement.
{"formula": "Cs4Ag2SbP", "space_group": "Amm2", "property": "band gap under pressure", "method": {"name": "r²SCAN+rVV10, from cells of slightly less and more volume with the shape and atoms relaxed, at 0 K", "program": "dft", "known_error": "In our tests of r²SCAN on nine mostly stiff crystals without moments, the gap's dE/d ln V was on average 1.0 eV from the measured one and its dE/dP 7 meV per GPa, though a soft crystal's error per GPa can be many times that."}, "notes": ["The slopes leave out spin–orbit coupling, which can change them.", "The remaining notes are on the crystal's structure and ground state.", "The gap in r²SCAN+rVV10 is typically 20 to 30% too narrow, by our tests."], "caution": "Some of these results are doubtful; see the notes after them.", "values": {"gap_slope_with_pressure_meV_per_GPa": -74.4, "gap_slope_with_log_volume_eV": 1.4, "least_direct_gap_slope_with_log_volume_eV": 0.83, "hydrostatic_bulk_modulus_GPa": 18.8}, "structure": {"cell": {"a": 6.588, "b": 11.25, "c": 8.079}, "sites": [["Cs", "4d", 0, 0.1643, 0], ["Cs", "4e", 0.5, 0.1743, 0.3], ["Ag", "4c", 0.2766, 0, 0.6745], ["Sb", "2a", 0, 0, 0.4297], ["P", "2b", 0.5, 0, 0.914]], "relaxed_in": "r²SCAN+rVV10", "starting_structure": "a calculated one from the Open Quantum Materials Database"}, "ground_state": {"method": "r²SCAN+rVV10", "program": "dft", "energy_above_hull_meV_per_atom": 11, "band_gap_eV": 1.26, "band_gap_with_spin_orbit_eV": 1.25, "magnetic_order": "none"}, "notes_on_the_results": {"notes": ["With 2% less and more volume (steps of 0.02 in ln V), and the shape and atoms relaxed, the pressure changes by +0.39 and −0.36 GPa, which is a bulk modulus of 18.8 GPa. Each 1% of volume changes a by 0.48%, b by 0.33% and c by 0.19%.", "The r²SCAN+rVV10 gap changes by −29 meV when squeezed and by +27 meV when stretched, so dE/d ln V is 1.40 eV and dE/dP is −74.4 meV per GPa.", "The least direct gap changes by −19 meV when squeezed and by +14 meV when stretched, so its dE/d ln V is 0.83 eV and its dE/dP is −44.0 meV per GPa.", "A slope of under 1 eV in the volume is within the method's error, so even its sign is unsure."]}, "run_times": {"this_property": ["r²SCAN+rVV10 relaxation in a fixed cell, 6 runs (8 atoms, 144 k-points): from 12 s to 47 s (both of those: 1 step) on 16 vCPUs (Intel Xeon), summing to 2.6 min.", "r²SCAN+rVV10 single point with band energies, 3 runs (8 atoms, 36 k-points): from 24 s (bands at 40 k-points) to 24 s (bands at 39 k-points) on 4 vCPUs (Intel Xeon), summing to 72 s.", "Together these used 47 vCPU-minutes."]}}